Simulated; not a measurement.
{"formula": "BaMnCm2S5", "space_group": "I4/mcm", "property": "band gap and magnetic moments under pressure", "method": {"name": "r²SCAN, from cells of slightly less and more volume with the shape and atoms relaxed, at 0 K", "program": "dft", "known_error": "In our tests of r²SCAN on nine mostly stiff crystals without moments, the gap's dE/d ln V was on average 1.0 eV from the measured one and its dE/dP 7 meV per GPa, though a soft crystal's error per GPa can be many times that, and those tests say nothing of a magnet's slopes."}, "notes": ["The slopes leave out spin–orbit coupling, which can change them.", "The remaining notes are on the crystal's structure and ground state.", "Nearly all the compounds of Cm from which the hull is built are copies of like elements' compounds, so a missing competing phase is likelier than usual.", "r²SCAN can choose the wrong magnetic order, or give one to a crystal that really has none."], "caution": "The crystal's structure or ground state is in some doubt; see the notes after the results.", "structure": {"cell": {"a": 7.815, "c": 13.701}, "sites": [["Ba", "4a", 0, 0, 0.25], ["Mn", "4b", 0, 0.5, 0.25], ["Cm", "8h", 0.162, 0.662, 0], ["S", "4c", 0, 0, 0], ["S", "16l", 0.1519, 0.6519, 0.3678]], "relaxed_in": "r²SCAN", "starting_structure": "a guess, made by putting other elements into another crystal's structure, with its cell estimated from like compounds, by learned potentials and a fit to DFT's volumes"}, "values": {"gap_slope_with_pressure_meV_per_GPa": -44.8, "gap_slope_with_log_volume_eV": 2.87, "least_direct_gap_slope_with_log_volume_eV": 2.16, "log_moment_slope_with_log_volume": 0.07, "hydrostatic_bulk_modulus_GPa": 64.2}, "ground_state": {"method": "r²SCAN", "program": "dft", "energy_above_hull_meV_per_atom": 26, "band_gap_eV": 1.62, "band_gap_with_spin_orbit_eV": 1.57, "magnetic_order": "antiferromagnetic"}, "notes_on_the_results": {"notes": ["With 2% less and more volume (steps of 0.02 in ln V), and the shape and atoms relaxed, in the same magnetic order, the pressure changes by +1.33 and −1.23 GPa, which is a bulk modulus of 64.2 GPa. Each 1% of volume changes a by 0.34% and c by 0.33%.", "The r²SCAN gap changes by −58 meV when squeezed and by +56 meV when stretched, so dE/d ln V is 2.87 eV and dE/dP is −44.8 meV per GPa.", "The least direct gap changes by −44 meV when squeezed and by +43 meV when stretched, so its dE/d ln V is 2.16 eV and its dE/dP is −33.7 meV per GPa.", "The integral of the spin density's size, which is 2.09 μB per atom, changes by −0.14% when squeezed and by +0.13% when stretched, so d ln m/d ln V is 0.07.", "The remaining notes are on the crystal's structure and ground state.", "In rougher runs, whose k-points may differ, another magnetic order has nearly the lowest one's energy, and a gap in r²SCAN that is about 0.3 eV narrower.", "Without a U, the gap in r²SCAN of a compound with moments on an open d shell can be several times too narrow."]}, "run_times": {"this_property": ["r²SCAN relaxation in a fixed cell, 5 runs (18 atoms, 5×5×5 k-mesh, spin-polarised): from 1.9 min (1 step) to 7.1 min (5 steps) on 16 vCPUs, summing to 20 min.", "r²SCAN single point with band energies, 3 runs (18 atoms, 5×5×5 k-mesh, bands at 42 k-points, spin-polarised): 1.9 to 2.2 min each on 16 vCPUs (AMD EPYC), summing to 6.2 min.", "Together these used 7.1 vCPU-hours."]}}